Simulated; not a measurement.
{"what": "the Ga 2p, Al 2p and N 1s XPS lines at a defect", "defect": "a vacancy of N", "place": "6.1 Å into the Al₀.₂₅Ga₀.₇₅N from interface 1, the Ga face, (0001), of GaN under Al₀.₂₅Ga₀.₇₅N", "stack": "Al₀.₂₅Ga₀.₇₅N on GaN(0001)", "series": ["XPS lines: the N vacancy in a stack of Al₀.₂₅Ga₀.₇₅N on GaN(0001), by its depth at interface 2, the N face, (000-1), of GaN against Al₀.₂₅Ga₀.₇₅N"], "model": "The clean cell has 320 atoms and is 12.7 × 11.0 Å in the plane. It repeats 13 Å of GaN and 13 Å of Al₀.₂₅Ga₀.₇₅N, with no vacuum. The cell is a coherent (0001) superlattice of 13 Å of GaN and 13 Å of Al₀.₂₅Ga₀.₇₅N, with GaN's r²SCAN lattice constant in the plane (a = 3.184 Å). The Al₀.₂₅Ga₀.₇₅N is stretched by 0.7%. An alloy is ordered, so that each site's four neighbours have their sublattice's mean composition, and its band edges differ somewhat from a random one's. The stack has no carriers to screen its interfaces' polarisation charges, so each layer has a field, and there is no electron gas. It was built from the ideal lattices, and r²SCAN relaxed its atoms and its period.", "method": "XPS binding energies by ΔSCF in VASP 6.6.1, with plane waves to 420 eV and PAW potentials, in the screened hybrid HSE06, the meta-GGA r²SCAN and the GGA PBEsol, each self-consistent. A binding energy is the total energy with one core electron taken from one atom, less the ground state's, with the atoms held. The valence electrons relax about the hole. The hole is spherical and has no spin, and the other core electrons are frozen, so there are no multiplets, spin–orbit splittings, satellites or widths. The structures were relaxed beforehand in our DFT code's HSE06. The runs have the one k-point (¼, ¼, ¼). The electron leaves the cell, and the hole's periodic images are removed by this study's own solution of Komsa and Pasquarello's model, with the layers' calculated optical permittivities. That leaves a lone hole at its nearest interface, with the thick layer on each side going on for ever, and with any layer of under 8.5 Å between them as it is. No layer has free carriers. The defect has the lowest form that a search found near its site, from starts that were built by rule or proposed by learned potentials. It's named as it was built, and its bonds show what it became. Only a few of the added and near atoms have a hole. Most near ones were picked for a bond to an added atom or for the largest change of their potential in our DFT code, so they aren't typical. Each charge has the spin that a search for lower electronic states found in our DFT code, and keeps it with the hole. Of the charges that stayed at the defect, those given are up to three that HSE06 has lowest as the Fermi level crosses the gap of GaN, with the one at its top, and the neutral one of a bare O vacancy. None under −4 was tried, and those over +4 only for some impurities and added protons. The defect's own images are removed by that model too, with static permittivities, and its cell is lined up with the clean stack at the far atoms. The PAW files are Al_GW, Ga_d and N. VASP's warning from BRMIX comes once, as a charged cell's run starts from neutral atoms' densities, and is harmless there. Where mixing didn't settle, a run went on by direct minimisation, and any error from FEXCP is that first try's.", "known_errors": "Against measurements, this study's HSE06 values (r²SCAN's at metals) were off on average by 0.32 eV (28.4%) in 55 shifts of atoms at interfaces or defects (with the right sign in 50 of the 51 of 0.3 eV or more), 0.33 eV (12.1%) in 16 shifts between layers (with the right sign in 16 of the 16 of 0.3 eV or more) and 0.42 eV (42% of a typical shift of 1 eV) in 38 lines counted from another element's or from a metal's Fermi level. Our marks are 25% with nine right signs in ten for each of the first two groups, and 0.5 eV for the third. By those, the first misses. Without GeO₂'s values, whose miss led us to change Ge's PAW file, the first group was 0.29 eV (26.6%) off, and the first misses. 49 more measured values have no calculated one. A measured peak's assignment to a bonding is itself often inferred, and some were measured on another shell, as Ga's and Ge's 3d. Of the shifts in the first two groups, Ga's 6 were 0.39 eV (55%) off, too small. As a test of the frozen core, HSE06's shifts between gas molecules were set against all-electron ΔSCF in PySCF: Ga 2p was, on average over 2 shifts, 0.08 eV (5%) too large; Al 2p was, on average over 2 shifts, 0.15 eV (12%) off; N 1s was, on average over 5 shifts, 0.07 eV (2%) off. In r²SCAN, a cell of twice the area moved six shifts in three clean stacks by up to 0.04 eV (4% of a shift of 1 eV), and a 4 × 4 mesh of k-points by up to 0.01. A shift between two layers includes this model's interface dipole. Its error can only be judged from the band offsets, which have the functional's own error too. Over this study's defects the size checks average 0.02, 0.03 and 0.07 eV at charges 0, ±1 and ±2 (about 9, 3 and 6% of the initial-state changes), though far-reaching forms have none. At ±3 and ±4, where few have one, the correction for the defect's images averages 0.4 eV (25%). No higher charge has one, so those are the least sure. ", "notes": ["In HSE06, r²SCAN and PBEsol the hole on Al242 in charge 0 moves the unpaired electrons among the defect's atoms, which is counted in its screening, though sudden photoemission need not do that.", "An unpaired electron splits the lines of the atoms that it lies on, and the values are of the mean.", "No value is given where the hole pulls an empty level under the filled ones, and draws electrons into it, which sudden photoemission need not do. That is so in r²SCAN and PBEsol for Ga256 in charge +3.", "A hole and its periodic images can pull an empty level under the filled ones, and the lowest state then has electrons in that level, which sudden photoemission need not put there. Where that happened or was likely, or the run didn't settle, the value is instead that of the state which direct minimisation reaches from the ground state's orbitals, with no empty bands, of which VASP warns. That is so in r²SCAN and PBEsol for Al242 in charge +3."], "conventions": "A shift is positive where the binding energy is higher, and counts from a layer's mean line in the clean stack: Ga 2p and N 1s from that of the GaN and Al 2p from that of the Al₀.₂₅Ga₀.₇₅N. A mean line is that of the layer's regular inner atoms, with their mean initial state and the mean screening of up to three of them. A shift's initial-state part is that of the core's Kohn–Sham level in the ground state, and its final-state part is the rest, which comes from how the hole is screened. Each binding energy is calculated as a difference from the same line in a gas, and put on an absolute scale by the measured Al 2p at 79.33 eV in Al(C₅H₇O₂)₃ (as given in Schaaf, Lawrence Berkeley Laboratory preprint LBL-4176, 1975, on an old scale that is probably about 0.2 eV low) and N 1s at 405.56 eV in NH₃ (as given in Huang, J. Chem. Theory Comput., 20, 7990, 2024). A shift uses no measured value. The valence edge of GaN is its bulk's, at the layer's middle in the clean stack, in each functional's own bands, and a crystal's includes spin–orbit coupling. Its distance from this cell's last filled level is our DFT code's, with r²SCAN's for PBEsol. A measurement from the Fermi level is higher by that level's height over the edge. An IAO charge is an atom's charge in our DFT code's intrinsic atomic orbitals, in HSE06, without the hole. Atoms keep their numbers in the clean stack. A depth counts from the plane that divides two layers, which an interface's own atoms can lie on either side of. Interface 1 is the Ga face, (0001), of GaN under Al₀.₂₅Ga₀.₇₅N. Interface 2 is the N face, (000-1), of GaN against Al₀.₂₅Ga₀.₇₅N. Added atoms follow the last. A change is an atom's binding energy with the defect, less its own in the clean stack. Places in Å count from the defect's centre, with z across the layers. A size check is what a cell of twice the area, relaxed again, would add to a line's initial-state part, going by the potential at that atom in our DFT code's HSE06. The values don't include it.", "mean_lines_of_the_clean_stack": [{"line": "Ga 2p", "layer": "GaN", "inner_atoms": 48, "of_which_a_hole_counts_in_the_mean": 1, "shift_eV": "the zero", "Ga 2p binding energy from the valence edge of GaN, less that of gaseous GaCl₃ from the vacuum, eV": {"HSE06": -11.14, "r²SCAN": -10.56, "PBEsol": -10.24}, "standard_deviation_of_their_initial_state_shifts_in_PBEsol_eV": 0.02, "slope_of_the_layer's_initial_state_shifts_along_z_in_PBEsol_eV_per_nm": 0.08, "part of the line that is screening by the other layers, in the continuum model, eV": 0.0}, {"line": "N 1s", "layer": "GaN", "inner_atoms": 48, "of_which_a_hole_counts_in_the_mean": 1, "shift_eV": "the zero", "N 1s binding energy from the valence edge of GaN, eV": {"HSE06": 395.25, "r²SCAN": 395.71, "PBEsol": 396.17}, "standard_deviation_of_their_initial_state_shifts_in_PBEsol_eV": 0.02, "slope_of_the_layer's_initial_state_shifts_along_z_in_PBEsol_eV_per_nm": 0.08, "part of the line that is screening by the other layers, in the continuum model, eV": 0.0}, {"line": "Al 2p", "layer": "Al₀.₂₅Ga₀.₇₅N", "inner_atoms": 12, "of_which_a_hole_counts_in_the_mean": 1, "shift_eV": "the zero", "Al 2p binding energy from the valence edge of GaN, eV": {"HSE06": 71.57, "r²SCAN": 72.12, "PBEsol": 72.41}, "standard_deviation_of_their_initial_state_shifts_in_PBEsol_eV": 0.02, "slope_of_the_layer's_initial_state_shifts_along_z_in_PBEsol_eV_per_nm": -0.09, "part of the line that is screening by the other layers, in the continuum model, eV": 0.0}, {"line": "Ga 2p", "layer": "Al₀.₂₅Ga₀.₇₅N", "inner_atoms": 36, "of_which_a_hole_counts_in_the_mean": 1, "shift_eV": {"HSE06": 0.1, "r²SCAN": 0.1, "PBEsol": 0.1}, "Ga 2p binding energy from the valence edge of GaN, less that of gaseous GaCl₃ from the vacuum, eV": {"HSE06": -11.04, "r²SCAN": -10.46, "PBEsol": -10.14}, "standard_deviation_of_their_initial_state_shifts_in_PBEsol_eV": 0.02, "slope_of_the_layer's_initial_state_shifts_along_z_in_PBEsol_eV_per_nm": -0.09, "part of the line that is screening by the other layers, in the continuum model, eV": 0.0}, {"line": "N 1s", "layer": "Al₀.₂₅Ga₀.₇₅N", "inner_atoms": 48, "of_which_a_hole_counts_in_the_mean": 1, "shift_eV": {"HSE06": -0.06, "r²SCAN": -0.05, "PBEsol": -0.06}, "N 1s binding energy from the valence edge of GaN, eV": {"HSE06": 395.19, "r²SCAN": 395.66, "PBEsol": 396.1}, "standard_deviation_of_their_initial_state_shifts_in_PBEsol_eV": 0.03, "slope_of_the_layer's_initial_state_shifts_along_z_in_PBEsol_eV_per_nm": -0.09, "part of the line that is screening by the other layers, in the continuum model, eV": 0.0}], "the_same_atoms_in_the_clean_stack": [{"atom": "Ga256", "place": "6.1 Å into the Al₀.₂₅Ga₀.₇₅N from interface 2", "bonds_angstrom": {"N228": 1.95, "N230": 1.956, "N235": 1.957, "N272": 1.959}, "iao_charge": 0.85, "Ga 2p shift, eV": {"HSE06": 0.1, "r²SCAN": 0.1, "PBEsol": 0.1}, "parts_of_PBEsol's_shift_eV": {"initial_state": 0.06, "final_state": 0.04}}, {"atom": "Al242", "place": "6.1 Å into the Al₀.₂₅Ga₀.₇₅N from interface 2", "bonds_angstrom": {"N258": 1.89, "N238": 1.899, "N230": 1.899, "N234": 1.899}, "iao_charge": 1.08, "Al 2p shift, eV": {"HSE06": -0.01, "r²SCAN": -0.01, "PBEsol": -0.01}, "parts_of_PBEsol's_shift_eV": {"initial_state": -0.01, "final_state": 0.0}}, {"atom": "N226", "place": "6.1 Å into the Al₀.₂₅Ga₀.₇₅N from interface 1", "bonds_angstrom": {"Al210": 1.893, "Ga254": 1.95, "Ga250": 1.95, "Ga246": 1.95}, "iao_charge": -0.91, "N 1s shift, eV": {"HSE06": -0.11, "r²SCAN": -0.09, "PBEsol": -0.11}, "parts_of_PBEsol's_shift_eV": {"initial_state": -0.24, "final_state": 0.13}}], "with_the_defect": [{"charge": "+3", "net_spin_moment_mu_B": 0, "Fermi levels at which our DFT code's HSE06 has it lowest of the charges that stayed at the defect, in eV over the valence edge of GaN where that layer comes nearest, in a gap of 3.21 eV": [0.0, 0.5], "place": "6.1 Å into the Al₀.₂₅Ga₀.₇₅N from interface 1", "atoms_with_a_hole": [{"atom": "Ga256", "which": "2.4 Å from the defect's centre", "place": "6.0 Å into the Al₀.₂₅Ga₀.₇₅N from interface 2", "bonds_angstrom": {"N228": 1.864, "N235": 1.868, "N272": 1.87}, "bond_angles_degrees": [118, 118, 119], "iao_charge": 0.89, "Ga 2p shift, eV": {"HSE06": 2.03}, "change_eV": {"HSE06": 1.94}, "size_check_eV": 0.04}, {"atom": "Al242", "which": "2.4 Å from the defect's centre", "place": "6.0 Å into the Al₀.₂₅Ga₀.₇₅N from interface 2", "bonds_angstrom": {"N258": 1.807, "N238": 1.812, "N234": 1.814}, "bond_angles_degrees": [118, 118, 121], "iao_charge": 1.12, "Al 2p shift, eV": {"HSE06": 1.82, "r²SCAN": 1.67, "PBEsol": 1.6}, "parts_of_PBEsol's_shift_eV": {"initial_state": 1.69, "final_state": -0.09}, "change_eV": {"HSE06": 1.83, "r²SCAN": 1.69, "PBEsol": 1.61}, "parts_of_PBEsol's_change_eV": {"initial_state": 1.7, "final_state": -0.09}, "size_check_eV": 0.02}, {"atom": "N226", "which": "3.2 Å from the defect's centre", "place": "6.0 Å into the Al₀.₂₅Ga₀.₇₅N from interface 1", "bonds_angstrom": {"Ga250": 1.865, "Al210": 1.91, "Ga246": 1.961, "Ga254": 2.018}, "iao_charge": -0.89, "N 1s shift, eV": {"HSE06": 1.23, "r²SCAN": 1.17, "PBEsol": 1.06}, "parts_of_PBEsol's_shift_eV": {"initial_state": 1.07, "final_state": -0.01}, "change_eV": {"HSE06": 1.33, "r²SCAN": 1.26, "PBEsol": 1.16}, "parts_of_PBEsol's_change_eV": {"initial_state": 1.31, "final_state": -0.15}, "size_check_eV": 0.01}], "near_atoms_angstrom": {"Al242": [1.95, 1.13, 0.74], "Ga250": [-1.99, 1.11, 0.73], "Ga256": [-0.03, -2.28, 0.73], "Ga214": [-0.03, -0.02, -2.54], "N258": [1.56, 0.9, 2.49], "N238": [3.14, -0.01, -0.02], "N234": [1.57, 2.73, -0.02], "Ga278": [-0.02, -0.01, 3.17], "N266": [-1.63, 0.94, 2.56], "N272": [0.0, -1.88, 2.56], "N228": [1.57, -2.77, -0.09], "N226": [-1.62, 2.75, -0.09], "N202": [-1.64, 0.94, -2.57], "N208": [-0.01, -1.9, -2.57], "N194": [1.59, 0.92, -2.66], "N237": [-3.27, -0.01, -0.02], "N235": [-1.65, -2.83, -0.02]}, "PBEsol's initial-state changes of the near atoms' lines, with no hole, eV": {"Al242 2p": 1.7, "Ga250 2p": 1.94, "Ga256 2p": 1.92, "Ga214 2p": 1.71, "N258 1s": 1.26, "N238 1s": 1.16, "N234 1s": 1.16, "Ga278 2p": 1.18, "N266 1s": 1.4, "N272 1s": 1.39, "N228 1s": 1.3, "N226 1s": 1.31, "N202 1s": 1.17, "N208 1s": 1.17, "N194 1s": 1.2, "N237 1s": 1.31, "N235 1s": 1.3}}, {"charge": "+1", "net_spin_moment_mu_B": 0, "Fermi levels at which our DFT code's HSE06 has it lowest of the charges that stayed at the defect, in eV over the valence edge of GaN where that layer comes nearest, in a gap of 3.21 eV": [0.51, 3.15], "place": "6.1 Å into the Al₀.₂₅Ga₀.₇₅N from interface 1", "atoms_with_a_hole": [{"atom": "Ga256", "which": "2.0 Å from the defect's centre", "place": "6.1 Å into the Al₀.₂₅Ga₀.₇₅N from interface 2", "bonds_angstrom": {"N228": 1.936, "N235": 1.937, "N272": 1.943}, "bond_angles_degrees": [109, 110, 110], "iao_charge": 0.67, "Ga 2p shift, eV": {"HSE06": 0.66, "r²SCAN": 0.59, "PBEsol": 0.56}, "parts_of_PBEsol's_shift_eV": {"initial_state": 0.93, "final_state": -0.37}, "change_eV": {"HSE06": 0.56, "r²SCAN": 0.49, "PBEsol": 0.47}, "parts_of_PBEsol's_change_eV": {"initial_state": 0.88, "final_state": -0.41}, "size_check_eV": 0.01}, {"atom": "Al242", "which": "2.0 Å from the defect's centre", "place": "6.1 Å into the Al₀.₂₅Ga₀.₇₅N from interface 2", "bonds_angstrom": {"N258": 1.85, "N238": 1.856, "N234": 1.856}, "bond_angles_degrees": [112, 112, 115], "iao_charge": 0.99, "Al 2p shift, eV": {"HSE06": 0.82, "r²SCAN": 0.72, "PBEsol": 0.72}, "parts_of_PBEsol's_shift_eV": {"initial_state": 1.06, "final_state": -0.34}, "change_eV": {"HSE06": 0.83, "r²SCAN": 0.74, "PBEsol": 0.73}, "parts_of_PBEsol's_change_eV": {"initial_state": 1.07, "final_state": -0.34}, "size_check_eV": 0.0}, {"atom": "N226", "which": "3.2 Å from the defect's centre", "place": "6.0 Å into the Al₀.₂₅Ga₀.₇₅N from interface 1", "bonds_angstrom": {"Al210": 1.897, "Ga250": 1.937, "Ga246": 1.952, "Ga254": 1.975}, "iao_charge": -0.9, "N 1s shift, eV": {"HSE06": 0.31, "r²SCAN": 0.3, "PBEsol": 0.26}, "parts_of_PBEsol's_shift_eV": {"initial_state": 0.24, "final_state": 0.02}, "change_eV": {"HSE06": 0.42, "r²SCAN": 0.39, "PBEsol": 0.36}, "parts_of_PBEsol's_change_eV": {"initial_state": 0.48, "final_state": -0.12}, "size_check_eV": 0.0}], "near_atoms_angstrom": {"Ga250": [-1.65, 0.9, 0.59], "Ga256": [-0.04, -1.88, 0.59], "Ga214": [-0.04, -0.02, -1.98], "Al242": [1.68, 0.97, 0.64], "N258": [1.56, 0.9, 2.48], "N238": [3.12, 0.0, -0.01], "N234": [1.56, 2.71, -0.01], "N266": [-1.61, 0.93, 2.54], "N272": [0.0, -1.86, 2.54], "N194": [1.54, 0.89, -2.61], "N228": [1.55, -2.75, -0.07], "N226": [-1.61, 2.72, -0.07], "N208": [-0.01, -1.87, -2.55], "N202": [-1.63, 0.93, -2.55], "Ga278": [-0.02, -0.01, 3.17], "N237": [-3.24, -0.01, -0.01], "N235": [-1.63, -2.81, -0.01]}, "PBEsol's initial-state changes of the near atoms' lines, with no hole, eV": {"Ga250 2p": 0.88, "Ga256 2p": 0.88, "Ga214 2p": 0.92, "Al242 2p": 1.07, "N258 1s": 0.52, "N238 1s": 0.48, "N234 1s": 0.47, "N266 1s": 0.51, "N272 1s": 0.51, "N194 1s": 0.55, "N228 1s": 0.48, "N226 1s": 0.48, "N208 1s": 0.47, "N202 1s": 0.47, "Ga278 2p": 0.37, "N237 1s": 0.44, "N235 1s": 0.44}}, {"charge": "0", "net_spin_moment_mu_B": 1, "hirshfeld_spins_in_dft's_HSE06": {"Ga214": 0.2, "Al242": 0.1, "Ga250": 0.12, "Ga256": 0.13}, "Fermi levels at which our DFT code's HSE06 has it lowest of the charges that stayed at the defect, in eV over the valence edge of GaN where that layer comes nearest, in a gap of 3.21 eV": [3.15, 3.21], "place": "6.1 Å into the Al₀.₂₅Ga₀.₇₅N from interface 1", "atoms_with_a_hole": [{"atom": "Ga256", "which": "1.9 Å from the defect's centre", "place": "6.1 Å into the Al₀.₂₅Ga₀.₇₅N from interface 2", "bonds_angstrom": {"N235": 1.96, "N272": 1.965, "N228": 2.003}, "bond_angles_degrees": [105, 106, 111], "iao_charge": 0.6, "Ga 2p shift, eV": {"HSE06": -0.2, "r²SCAN": -0.22, "PBEsol": -0.2}, "parts_of_PBEsol's_shift_eV": {"initial_state": 0.33, "final_state": -0.53}, "change_eV": {"HSE06": -0.3, "r²SCAN": -0.32, "PBEsol": -0.3}, "parts_of_PBEsol's_change_eV": {"initial_state": 0.28, "final_state": -0.58}, "size_check_eV": 0.01}, {"atom": "Al242", "which": "1.9 Å from the defect's centre", "place": "6.2 Å into the Al₀.₂₅Ga₀.₇₅N from interface 2", "bonds_angstrom": {"N238": 1.874, "N234": 1.875, "N258": 1.9}, "bond_angles_degrees": [108, 108, 114], "iao_charge": 0.92, "Al 2p shift, eV": {"HSE06": 0.01, "r²SCAN": -0.03, "PBEsol": 0.03}, "parts_of_PBEsol's_shift_eV": {"initial_state": 0.62, "final_state": -0.59}, "change_eV": {"HSE06": 0.02, "r²SCAN": -0.01, "PBEsol": 0.04}, "parts_of_PBEsol's_change_eV": {"initial_state": 0.63, "final_state": -0.59}, "size_check_eV": 0.01}, {"atom": "N226", "which": "3.1 Å from the defect's centre", "place": "6.1 Å into the Al₀.₂₅Ga₀.₇₅N from interface 1", "bonds_angstrom": {"Al210": 1.899, "Ga246": 1.952, "Ga254": 1.974, "Ga250": 2.005}, "iao_charge": -0.89, "N 1s shift, eV": {"HSE06": -0.11, "r²SCAN": -0.11, "PBEsol": -0.12}, "parts_of_PBEsol's_shift_eV": {"initial_state": -0.09, "final_state": -0.03}, "change_eV": {"HSE06": 0.0, "r²SCAN": -0.01, "PBEsol": -0.01}, "parts_of_PBEsol's_change_eV": {"initial_state": 0.15, "final_state": -0.16}, "size_check_eV": 0.0}], "near_atoms_angstrom": {"Ga250": [-1.6, 0.76, 0.64], "Ga214": [0.07, 0.05, -1.89], "Ga256": [-0.15, -1.79, 0.64], "Al242": [1.6, 0.93, 0.53], "N258": [1.53, 0.88, 2.42], "N226": [-1.6, 2.65, -0.05], "N228": [1.49, -2.71, -0.05], "N208": [0.0, -1.83, -2.54], "N238": [3.13, 0.0, -0.02], "N202": [-1.59, 0.92, -2.54], "N234": [1.57, 2.72, -0.02], "Ga278": [-0.04, -0.03, 3.17], "N266": [-1.64, 0.93, 2.6], "N272": [-0.02, -1.89, 2.6], "N237": [-3.28, -0.02, 0.0], "N194": [1.63, 0.94, -2.7], "N235": [-1.66, -2.84, 0.0]}, "PBEsol's initial-state changes of the near atoms' lines, with no hole, eV": {"Ga250 2p": 0.29, "Ga214 2p": 0.15, "Ga256 2p": 0.28, "Al242 2p": 0.63, "N258 1s": 0.26, "N226 1s": 0.15, "N228 1s": 0.15, "N208 1s": 0.03, "N238 1s": 0.1, "N202 1s": 0.02, "N234 1s": 0.09, "Ga278 2p": 0.02, "N266 1s": 0.0, "N272 1s": -0.01, "N237 1s": 0.0, "N194 1s": -0.13, "N235 1s": -0.01}}], "agreement_of_the_functionals_on_the_changes": {"margin": 0.1, "all methods": {"on_each_atom's_sign": {"agree": 6, "disagree": 0, "too_close_to_tell": 2}, "on_each_pair's_order": {"agree": 26, "disagree": 0, "too_close_to_tell": 2}}, "r²SCAN against HSE06": {"on_each_atom's_sign": {"agree": 6, "disagree": 0, "too_close_to_tell": 2}, "on_each_pair's_order": {"agree": 26, "disagree": 0, "too_close_to_tell": 2}, "mean_difference": -0.0575, "mean_absolute_difference_as_percent_of_the_mean_size": 8.7, "mean_absolute_difference_in_changes_between_atoms_as_percent_of_their_mean_size": 5.9}, "PBEsol against HSE06": {"on_each_atom's_sign": {"agree": 6, "disagree": 0, "too_close_to_tell": 2}, "on_each_pair's_order": {"agree": 27, "disagree": 0, "too_close_to_tell": 1}, "mean_difference": -0.0788, "mean_absolute_difference_as_percent_of_the_mean_size": 12.7, "mean_absolute_difference_in_changes_between_atoms_as_percent_of_their_mean_size": 11.7}}, "median minutes for one hole on 32 CPUs, with each functional starting from the last one's orbitals": {"PBEsol": 12.8, "r²SCAN": 9.8, "HSE06": 122.3}, "run_times": ["single points of the ground state in VASP, in PBEsol, then r²SCAN, then HSE06, 4 runs (319 to 320 atoms): 9,010 to 20,097 s each on 32 vCPUs (AMD EPYC).", "single points with a core hole in VASP, in PBEsol, then r²SCAN, then HSE06, 17 runs (319 to 320 atoms): 5,582 to 32,155 s each on 32 vCPUs (AMD EPYC, Intel Xeon).", "single points with a core hole in VASP, in PBEsol, then r²SCAN, 3 runs (319 atoms): 752 to 3,008 s each on 32 vCPUs (AMD EPYC, Intel Xeon).", "single points with a core hole and no empty bands in VASP, from PBEsol's ground state, in PBEsol, then r²SCAN (319 atoms): 1,669 s on 32 vCPUs (AMD EPYC)."]}